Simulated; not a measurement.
{"material": "amorphous Si₇₄Y₂₆ oxynitride with 58% N", "family": "silicate glasses and oxynitrides", "design": {"base": "Si", "second": "Y", "second_percent": 26, "third": null, "third_percent": 0, "fourth": null, "fourth_percent": 0, "nitrogen": 58}, "nominal_atomic_percent": {"N": 34.32, "O": 24.85, "Si": 30.21, "Y": 10.61}, "method": "One cell of this glass, which learned potentials quenched from the melt and DFT then relaxed. One cell's values scatter about the glass's. Springs kept the hot anions from pairing. So fast a quench leaves more disorder than a real glass has, and the composition may really crystallise or unmix. VASP then calculated the cells in r²SCAN+rVV10 at one k-point, without spin. A cell counts as relaxed if no force is over 0.15 eV/Å. A learned potential proposes how the ions follow a strain or a field, and directions in which it slides are pinned. That can leave one cell's modulus a fifth too high. The moduli are Voigt's averages, an upper bound. Neighbours are counted within 1.32 times the cation's usual distance to its three nearest anions, and their means are over the cations. The mean bond length averages each kind of bond's median. The formation energy is from the elements' crystals and molecules, whose runs had their own cutoff and k-meshes, with no correction. The electrons' responses are plain r²SCAN's. The spectrum is of independent electrons on a finer mesh, with the empty bands raised by HSE06's shift. Tauc's line is fitted where α is 30,000 to 200,000 per cm, and no gap is given where it ends well below the cells' lowest transitions. The index is at 633 nm, from ε∞ in a finite field, with that spectrum's dispersion.", "check_against_measurements": {"summary": "Against measurements on dense films and bulk glasses of oxides and oxynitrides, this method's mean error, and its root-mean-square error in a change, were: density 1% low and 5% (45 cases); Young's modulus 18% low and 21% (29 cases); index 1% high and 3% (34 cases); dielectric constant κ 3% low and 37% (76 cases); Tauc gap 13% low and 23% (31 cases, and 1 with no value). Over amorphous materials of all sorts, they were 1% high and 2% for 50 bond lengths, and 1% high and 13% for 53 coordination numbers. No formation energy or thermal conductivity was compared.", "properties": {"density": {"bar": "met", "least_change_taken_as_resolved": "12%"}, "Young's modulus": {"bar": "missed, with an error in a change of 21% (23% among films), against a bar of 11% and 64% for predicting no change", "least_change_taken_as_resolved": "26%"}, "refractive index": {"bar": "missed, with an error in a change of 4.1% among films, against a bar of 3.5% and 19% for predicting no change", "least_change_taken_as_resolved": "7%"}, "dielectric constant κ": {"bar": "missed, with an error in a change of 37% (45% among films), against a bar of 15% and 90% for predicting no change", "least_change_taken_as_resolved": "45%"}, "Tauc gap": {"bar": "missed, with an error in a change of 23%, against a bar of 9% and 39% for predicting no change", "least_change_taken_as_resolved": "26%"}, "mean bond length": {"bar": "missed, with an error in a change of 2.7% among films, against a bar of 2% and 22% for predicting no change", "least_change_taken_as_resolved": "4%"}, "mean coordination number": {"bar": "missed, with an error in a change of 13% (15% among films), against a bar of 10% and 69% for predicting no change", "least_change_taken_as_resolved": "17%"}}}, "atoms_in_the_cell": {"N": 34, "O": 24, "Si": 30, "Y": 10}, "density_g_per_cm3": 3.55, "youngs_modulus_gpa": 156.129, "mean_coordination": 4.5, "mean_bond_length_angstrom": 1.922, "formation_energy_ev_per_atom": -2.026, "bulk_modulus_gpa": 119.018, "shear_modulus_gpa": 60.923, "failures": [], "structure_from_the_learned_potential": {"cubic_cell_side_angstrom": 10.681, "positions_angstrom": {"N": [[1.755, 3.352, 8.635], [1.564, 4.559, 4.314], [6.01, 7.777, 5.933], [8.65, 10.615, 8.318], [1.673, 9.913, 3.182], [1.511, 5.602, 6.557], [0.448, 7.003, 0.904], [10.664, 8.025, 6.942], [4.019, 4.824, 2.801], [2.34, 8.006, 7.909], [0.505, 5.844, 8.828], [1.93, 9.809, 5.826], [8.58, 7.726, 1.853], [8.043, 2.185, 6.109], [1.453, 1.905, 2.635], [4.905, 9.515, 7.893], [3.333, 3.299, 6.381], [8.564, 9.691, 4.234], [2.397, 1.129, 0.039], [3.824, 0.024, 1.979], [5.209, 0.941, 10.098], [10.082, 3.944, 6.966], [5.873, 3.523, 4.519], [3.778, 7.912, 1.348], [0.967, 10.452, 8.426], [3.402, 1.169, 8.025], [4.165, 5.772, 5.361], [4.006, 8.573, 4.033], [6.133, 1.516, 7.886], [4.72, 2.659, 1.24], [6.281, 9.283, 2.358], [7.492, 8.185, 7.875], [9.553, 7.985, 9.864], [1.561, 7.301, 4.246]], "O": [[3.168, 9.66, 9.692], [7.25, 3.039, 10.01], [9.369, 5.069, 10.607], [10.242, 1.702, 9.761], [10.564, 3.957, 2.35], [2.361, 4.308, 0.918], [7.109, 5.54, 9.416], [6.205, 0.792, 3.866], [10.625, 2.297, 4.719], [6.269, 7.174, 0.675], [8.325, 3.83, 3.968], [3.271, 1.176, 4.486], [4.683, 3.462, 8.892], [4.547, 5.324, 0.262], [4.537, 7.287, 9.36], [7.331, 4.958, 6.318], [7.445, 9.327, 10.51], [5.959, 6.359, 3.772], [9.816, 6.19, 4.664], [6.798, 10.405, 6.321], [8.139, 0.802, 2.308], [10.449, 9.727, 1.18], [7.418, 4.475, 1.391], [10.363, 1.291, 6.957]], "Si": [[7.744, 4.585, 10.481], [4.93, 0.414, 8.499], [3.294, 3.006, 8.074], [4.562, 9.117, 2.442], [2.243, 8.846, 4.412], [2.804, 4.753, 5.655], [4.949, 7.292, 4.756], [2.582, 0.691, 3.087], [2.356, 0.409, 9.214], [9.72, 2.599, 6.16], [1.217, 9.178, 7.19], [7.179, 8.394, 1.19], [9.867, 8.229, 0.913], [0.726, 6.035, 4.952], [7.596, 0.867, 7.215], [5.885, 2.421, 9.413], [1.073, 6.902, 7.637], [3.736, 8.506, 8.652], [5.067, 4.962, 4.047], [3.958, 4.155, 1.285], [10.296, 6.414, 10.128], [0.776, 3.217, 3.497], [10.167, 0.713, 8.534], [0.692, 4.42, 7.839], [7.412, 3.729, 5.305], [6.276, 8.989, 7.004], [7.309, 10.38, 3.311], [4.742, 6.916, 0.323], [8.302, 8.964, 9.14], [4.057, 1.207, 0.693]], "Y": [[6.79, 2.584, 2.465], [6.181, 6.091, 7.648], [0.89, 2.841, 0.374], [8.723, 7.963, 5.638], [1.939, 9.357, 0.94], [1.824, 1.315, 6.196], [5.13, 1.651, 5.483], [2.2, 6.118, 2.34], [10.128, 0.139, 3.116], [8.969, 5.521, 2.594]]}}, "structure_relaxed_by_dft": {"cubic_cell_side_angstrom": 10.663, "positions_angstrom": {"N": [[1.751, 3.333, 8.607], [1.567, 4.54, 4.325], [6.013, 7.764, 5.912], [8.636, 10.594, 8.297], [1.666, 9.889, 3.174], [1.526, 5.595, 6.555], [0.437, 6.976, 0.914], [10.633, 7.996, 6.938], [3.994, 4.8, 2.811], [2.336, 8.005, 7.869], [0.523, 5.826, 8.827], [1.869, 9.812, 5.799], [8.558, 7.707, 1.855], [8.027, 2.195, 6.099], [1.471, 1.909, 2.635], [4.892, 9.495, 7.863], [3.353, 3.296, 6.369], [8.548, 9.664, 4.245], [2.391, 1.145, 0.032], [3.809, 0.022, 1.971], [5.196, 0.914, 10.088], [10.072, 3.955, 6.938], [5.871, 3.52, 4.504], [3.765, 7.899, 1.347], [0.946, 10.43, 8.428], [3.392, 1.169, 8.011], [4.173, 5.772, 5.358], [3.992, 8.562, 4.03], [6.131, 1.519, 7.892], [4.728, 2.657, 1.216], [6.265, 9.266, 2.36], [7.472, 8.165, 7.873], [9.545, 7.969, 9.845], [1.555, 7.279, 4.237]], "O": [[3.16, 9.652, 9.666], [7.249, 3.017, 10.018], [9.355, 5.042, 10.584], [10.214, 1.715, 9.744], [10.569, 3.969, 2.343], [2.365, 4.301, 0.903], [7.084, 5.507, 9.387], [6.183, 0.791, 3.85], [10.61, 2.287, 4.707], [6.257, 7.179, 0.646], [8.333, 3.813, 3.953], [3.269, 1.162, 4.491], [4.681, 3.456, 8.889], [4.55, 5.319, 0.275], [4.501, 7.262, 9.334], [7.328, 4.982, 6.279], [7.451, 9.326, 10.503], [5.955, 6.357, 3.741], [9.799, 6.162, 4.655], [6.78, 10.396, 6.309], [8.135, 0.792, 2.317], [10.428, 9.705, 1.194], [7.39, 4.486, 1.397], [10.349, 1.306, 6.955]], "Si": [[7.728, 4.57, 10.467], [4.92, 0.41, 8.484], [3.298, 3.002, 8.061], [4.548, 9.102, 2.441], [2.228, 8.827, 4.408], [2.816, 4.745, 5.646], [4.947, 7.287, 4.741], [2.581, 0.685, 3.088], [2.335, 0.422, 9.195], [9.703, 2.602, 6.145], [1.184, 9.17, 7.173], [7.166, 8.386, 1.193], [9.843, 8.209, 0.917], [0.726, 6.017, 4.958], [7.582, 0.874, 7.206], [5.874, 2.403, 9.43], [1.075, 6.89, 7.633], [3.724, 8.498, 8.625], [5.067, 4.957, 4.033], [3.96, 4.147, 1.284], [10.283, 6.398, 10.113], [0.789, 3.212, 3.492], [10.142, 0.716, 8.524], [0.7, 4.41, 7.82], [7.405, 3.732, 5.285], [6.271, 8.974, 6.989], [7.294, 10.355, 3.319], [4.729, 6.911, 0.316], [8.293, 8.95, 9.128], [4.044, 1.203, 0.688]], "Y": [[6.792, 2.569, 2.453], [6.158, 6.076, 7.628], [0.873, 2.859, 0.369], [8.692, 7.913, 5.628], [1.927, 9.356, 0.936], [1.815, 1.333, 6.178], [5.131, 1.65, 5.476], [2.182, 6.107, 2.325], [10.116, 0.129, 3.142], [8.967, 5.517, 2.582]]}}, "run_times": ["melt and quench on the learned potential PET-MAD-S 1.6 (with VASP's single points, to correct its pressure), 6 runs (98 to 103 atoms): 4,025 to 10,056 s each on 4 vCPUs (AMD EPYC, Intel Xeon).", "r²SCAN+rVV10 relaxation in VASP, 6 runs (98 to 103 atoms): 238 to 1,498 s each on 16 vCPUs (AMD EPYC).", "r²SCAN response to a field in VASP, 4 runs (98 to 103 atoms): 1,058 to 1,842 s each on 16 vCPUs (AMD EPYC, Intel Xeon).", "r²SCAN+rVV10 force constants in VASP, 4 runs (98 to 103 atoms): 341 to 885 s each on 16 vCPUs (AMD EPYC, Intel Xeon).", "r²SCAN+rVV10 elastic constants in VASP, 6 runs (98 to 103 atoms): 516 to 1,134 s each on 16 vCPUs (AMD EPYC).", "HSE06 levels in VASP, 4 runs (98 to 103 atoms): 123 to 232 s each on 16 vCPUs (AMD EPYC, Intel Xeon).", "r²SCAN optical spectrum in VASP, 4 runs (98 to 103 atoms): 497 to 756 s each on 16 vCPUs (AMD EPYC)."]}